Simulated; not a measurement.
{"formula": "YNbGe", "space_group": "P4/nmm", "property": "magnetic ground state among collinear orders", "method": {"name": "r²SCAN", "program": "dft", "known_error": "On metals with no moment on V to Ni or in an f shell in our tests, it told rightly whether a magnet has a net moment or is an antiferromagnet in 4 of 7, gave moments to 7 of 18 that have no magnetic order, and made weak magnets' moments several times too large. Its competing phases and elements may have used one too. Put on one zero, their energies agreed within 0.13 meV per atom in nine of ten, but about one magnetic run in fifty ended in another state."}, "notes": ["The moments are spins alone, and a site's is that within a sphere whose radius is about 0.4 of its atom's shortest bond.", "The polarisation is averaged over about 0.1 eV.", "r²SCAN can give a metal moments that are too large, or that the real one lacks, and can choose the wrong order."], "caution": "Some of these results are doubtful; see the notes after them.", "values": {"magnetic_order": "ferromagnetic", "kind_of_order_is_decided_in_this_method": true, "net_moment_μB_per_formula_unit": 0.7, "magnetisation_T": 0.13, "site_moments_μB": {"Y": 0.23, "Nb": 0.07}, "spin_polarisation_at_fermi_level_percent": 42, "list_of_orders": [{"order": "parallel spins", "energy_meV_per_magnetic_atom": 0}, {"order": "spins opposed in all of the Y–Y pairs at 6.26 Å", "energy_meV_per_magnetic_atom": 6.0}, {"order": "no moments", "energy_meV_per_magnetic_atom": 101}]}, "structure": {"origin_choice": 2, "cell": {"a": 4.015, "c": 7.903}, "sites": [["Y", "2c", 0.25, 0.25, 0.353], ["Nb", "2a", 0.75, 0.25, 0], ["Ge", "2c", 0.25, 0.25, 0.758]], "relaxed_in": "r²SCAN", "starting_structure": "a calculated one from the Open Quantum Materials Database"}, "ground_state": {"method": "r²SCAN", "program": "dft", "energy_above_hull_meV_per_atom": 0}, "notes_on_the_results": {"notes": ["By their coarse meshes of k-points, the list's energies can be several meV off.", "This is the lowest state found from eight collinear starts. The list's distances and energies, per Y, are from rougher runs with fewer k-points, on the structure relaxed from parallel spins. With the full k-points, and relaxed only where that promised a gain, the best other state lies 7.0 meV per Y higher."]}}